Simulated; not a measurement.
{"formula": "Zr2Fe2Zn", "space_group": "Immm", "property": "orbital make-up of the electronic states", "method": {"name": "r²SCAN, with Löwdin's projections of the states", "program": "our DFT code", "known_error": "In our tests on 61 crystals, our DFT code and VASP agreed within 0.05 eV on a centre and 1 point on a share nine times in ten, but another choice of orbitals often changes a share by 10 to 60% of itself, and typically moves a centre by 0.1 eV, or by 0.3 for an early metal's d and 0.7 for a metal's p."}, "notes": ["Our DFT code projects the states on free atoms' orbitals, made orthogonal by Löwdin's method, and our own script averages over energy, so counts and shares are approximate.", "A shell's centre is the mean energy of the middle 80% of its filled states, over all its element's atoms, and its marks are the means around their 10% and 90% points. Its count includes its share of the bonds, so a formally empty shell has one too.", "In our tests against measurement (in arXiv:1505.05245 and arXiv:2007.11150), r²SCAN put the d states of Zn and Cd 1.6 to 3.2 eV too high.", "Energies are from the Fermi level, and states are counted down to −12 eV, or −17 for Zr 4d and Zn 3d. A shell may have gaps between its marks, so its centre is a mean and needn't be a level. Weight in a distant band can pull a mark far out, and the centre too.", "Densities of states are of both spins, and are converged to about 5%, except beside narrow peaks and in dips. Those at the Fermi level are averaged over about 0.1 eV, so beside a steep edge they take in its tail.", "The rest of the states lies in shells that aren't named, such as most elements' outer s, or in no orbital, as between the atoms. Most metals' empty p shells aren't projected on, so their neighbours' counts and shares take in part of that weight.", "The remaining notes are on the crystal's structure and ground state.", "r²SCAN puts the magnetic metals Cr, Fe and Co too low in energy beside many of their compounds, so one that has been made can seem unstable, most of all where that element is among its competing phases.", "r²SCAN can give a metal moments that are too large, or that the real one lacks, and can choose the wrong order."], "structure": {"cell": {"a": 4.02, "b": 5.307, "c": 7.753}, "sites": [["Zr", "4i", 0, 0, 0.2952], ["Fe", "4g", 0, 0.2879, 0], ["Zn", "2b", 0, 0.5, 0.5]], "relaxed_in": "r²SCAN", "starting_structure": "a calculated one from the Alexandria database"}, "values": {"filled_shells": {"Zr 4d": {"electrons_per_atom": 3.3, "centre_eV": -1.91, "lower_mark_eV": -4.3, "upper_mark_eV": -0.3}, "Fe 3d": {"electrons_per_atom": 6.9, "centre_eV": -2.16, "lower_mark_eV": -3.5, "upper_mark_eV": -0.7}, "Zn 3d": {"electrons_per_atom": 9.9, "centre_eV": -7.19, "lower_mark_eV": -7.3, "upper_mark_eV": -7.1}}, "states_at_the_fermi_level_per_eV_per_atom": 0.8, "mean_states_per_eV_per_atom_in_ranges_from_the_fermi_level": {"−1.5 to 0 eV": 1.05, "−0.3 to 0 eV": 0.8, "0 to 0.3 eV": 0.68, "0 to 1.5 eV": 0.85}, "shares_at_the_fermi_level_percent": {"Zr 4d": 51, "Fe 3d": 33, "the rest": 15}, "states_at_the_fermi_level_per_eV_per_atom_of_its_element": {"Zr 4d": 1.03, "Fe 3d": 0.66, "Zn 3d": 0.019}}, "ground_state": {"method": "r²SCAN", "program": "our DFT code", "energy_above_hull_meV_per_atom": 180, "magnetic_order": "antiferromagnetic"}, "notes_on_the_results": {"notes": ["Within 1.5 eV of the Fermi level the density of states, per eV and atom and averaged over about 0.1 eV, is highest (1.51) at −1.10 eV. Within 1.5 eV of the Fermi level it is lowest (0.65) at +0.25 eV."]}, "run_times": {"this_property": ["Our DFT code, r²SCAN single point with density of states (10 atoms, 315 k-points, 1,872-point k-mesh for the density of states, spin-polarised): 33 s on 16 vCPUs (AMD EPYC)."]}}